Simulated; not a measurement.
{"formula": "HfAuZn3", "space_group": "Pnma", "property": "orbital make-up of the electronic states", "method": {"name": "r²SCAN, with Löwdin's projections of the states", "program": "our DFT code", "known_error": "In our tests on 61 crystals, our DFT code and VASP agreed within 0.05 eV on a centre and 1 point on a share nine times in ten, but another choice of orbitals often changes a share by 10 to 60% of itself, and typically moves a centre by 0.1 eV, or by 0.3 for an early metal's d and 0.7 for a metal's p."}, "notes": ["Our DFT code projects the states on free atoms' orbitals, made orthogonal by Löwdin's method, and our own script averages over energy, so counts and shares are approximate.", "A shell's centre is the mean energy of the middle 80% of its filled states, over all its element's atoms, and its marks are the means around their 10% and 90% points. Its count includes its share of the bonds, so a formally empty shell has one too.", "In our tests against measurement (in arXiv:1505.05245 and arXiv:2007.11150), r²SCAN put the d states of Zn and Cd 1.6 to 3.2 eV too high.", "Energies are from the Fermi level, and states are counted down to −12 eV, or −17 for Hf 5d and Zn 3d. A shell may have gaps between its marks, so its centre is a mean and needn't be a level. Weight in a distant band can pull a mark far out, and the centre too.", "Densities of states are of both spins, and are converged to about 5%, except beside narrow peaks and in dips. Those at the Fermi level are averaged over about 0.1 eV, so beside a steep edge they take in its tail.", "These states are calculated without spin–orbit coupling, which would split Au 5d and Hf 5d."], "caution": "Some of these results are doubtful; see the notes after them.", "structure": {"cell": {"a": 8.866, "b": 3.143, "c": 11.981}, "sites": [["Hf", "4c", 0.1444, 0.25, 0.02], ["Au", "4c", 0.1251, 0.25, 0.636], ["Zn", "4c", 0.1081, 0.25, 0.4162], ["Zn", "4c", 0.377, 0.25, 0.3208], ["Zn", "4c", 0.3879, 0.25, 0.7302]], "relaxed_in": "r²SCAN", "starting_structure": "a calculated one from the Alexandria database"}, "values": {"filled_shells": {"Hf 5d": {"electrons_per_atom": 3.5, "centre_eV": -1.97, "lower_mark_eV": -5.9, "upper_mark_eV": -0.3}, "Au 5d": {"electrons_per_atom": 9.7, "centre_eV": -5.26, "lower_mark_eV": -7.1, "upper_mark_eV": -3.8}, "Zn 3d": {"electrons_per_atom": 10.0, "centre_eV": -7.55, "lower_mark_eV": -8.0, "upper_mark_eV": -6.9}}, "states_at_the_fermi_level_per_eV_per_atom": 0.38, "mean_states_per_eV_per_atom_in_ranges_from_the_fermi_level": {"−1.5 to 0 eV": 0.48, "−0.3 to 0 eV": 0.45, "0 to 0.3 eV": 0.32, "0 to 1.5 eV": 0.31}, "shares_at_the_fermi_level_percent": {"Hf 5d": 55, "Au 5d": 3, "Zn 3d": 1, "the rest": 40}, "states_at_the_fermi_level_per_eV_per_atom_of_its_element": {"Hf 5d": 1.05, "Au 5d": 0.055, "Zn 3d": 0.009}}, "ground_state": {"method": "r²SCAN", "program": "our DFT code", "energy_above_hull_meV_per_atom": 80, "magnetic_order": "none"}, "notes_on_the_results": {"notes": ["Within 1.5 eV of the Fermi level the density of states, per eV and atom and averaged over about 0.1 eV, is highest (0.59) at −0.95 eV. Within 1.5 eV of the Fermi level it is lowest (0.24) at +0.45 eV.", "The rest of the states lies in shells that aren't named, such as most elements' outer s, or in no orbital, as between the atoms. At the Fermi level it is so large that the named shells are a poor description. Most metals' empty p shells aren't projected on, so their neighbours' counts and shares take in part of that weight."]}, "run_times": {"this_property": ["Our DFT code, r²SCAN single point with density of states (20 atoms, 132 k-points, 1,008-point k-mesh for the density of states): 2.3 min on 16 vCPUs (Intel Xeon)."]}}